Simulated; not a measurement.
{"formula": "Cu2HgSiTe2Se2", "space_group": "C2", "property": "band gap under pressure", "method": {"name": "r²SCAN+rVV10, from cells of slightly less and more volume with the shape and atoms relaxed, at 0 K", "program": "dft", "known_error": "In our tests of r²SCAN on nine mostly stiff crystals without moments, the gap's dE/d ln V was on average 1.0 eV from the measured one and its dE/dP 7 meV per GPa, though a soft crystal's error per GPa can be many times that."}, "notes": ["The slopes leave out spin–orbit coupling, which can change them.", "The remaining notes are on the crystal's structure and ground state.", "r²SCAN+rVV10 puts Cu's and Ag's filled d levels too high, so such a compound's gap is typically 0.6 to 1.1 eV too narrow, and can close."], "values": {"gap_slope_with_pressure_meV_per_GPa": 43.3, "gap_slope_with_log_volume_eV": -2.71, "least_direct_gap_slope_with_log_volume_eV": -2.71, "hydrostatic_bulk_modulus_GPa": 62.5}, "structure": {"cell": {"a": 12.661, "b": 5.932, "c": 5.909, "beta": 116.7}, "sites": [["Cu", "4c", 0.2499, 0, 0.2774], ["Hg", "2a", 0, 0.507, 0], ["Si", "2b", 0, 0.0332, 0.5], ["Te", "4c", 0.1391, 0.7859, 0.8607], ["Se", "4c", 0.1297, 0.2366, 0.4011]], "relaxed_in": "r²SCAN+rVV10", "starting_structure": "a calculated one from the Open Quantum Materials Database"}, "ground_state": {"method": "r²SCAN+rVV10", "program": "dft", "energy_above_hull_meV_per_atom": 31, "band_gap_eV": 0.23, "band_gap_with_spin_orbit_eV": 0.17, "magnetic_order": "none"}, "notes_on_the_results": {"notes": ["With 1% less and more volume (steps of 0.01 in ln V), and the shape and atoms relaxed, the pressure changes by +0.64 and −0.61 GPa, which is a bulk modulus of 62.5 GPa. Each 1% of volume changes a by 0.35%, b by 0.31% and c by 0.33%, and the angles too.", "The r²SCAN+rVV10 gap changes by +27 meV when squeezed and by −27 meV when stretched, so dE/d ln V is −2.71 eV and dE/dP is 43.3 meV per GPa.", "The gap stays direct, so the least direct gap has nearly the same slope."]}, "run_times": {"this_property": ["r²SCAN+rVV10 relaxation in a fixed cell, 7 runs (8 atoms, 200 k-points): from 13 s (1 step) to 33 s (5 steps) on 16 vCPUs (AMD EPYC), summing to 2.8 min.", "r²SCAN+rVV10 single point with band energies, 3 runs (8 atoms, 135 k-points, bands at 172 k-points): 19 to 20 s each on 16 vCPUs (AMD EPYC), summing to 58 s.", "Together these used 60 vCPU-minutes."]}}